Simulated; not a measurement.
{"formula": "BaAgTeCl", "space_group": "P4/nmm", "property": "Bader charges", "method": {"name": "r²SCAN+rVV10, with Bader's analysis of the density", "program": "our DFT code", "known_error": "In our tests on over 100 crystals, our DFT code's and VASP's mean charges of an element differed by 0.01 e in the median, and by about 0.3 e at most, in perchlorates, where our DFT code's match a calculation with all the electrons."}, "notes": ["A Bader charge is not an oxidation state: in a salt it's usually smaller, and in an alloy it also counts how the atoms share the space.", "Our own script averages the atoms' charges, and gives any maximum of the density on a bond between two like atoms of a non-metal or metalloid to those atoms.", "The values leave out spin–orbit coupling.", "The remaining notes are on the crystal's structure and ground state.", "r²SCAN+rVV10 puts Cu's and Ag's filled d levels too high, so such a compound's gap is typically 0.6 to 1.1 eV too narrow, and can close.", "With spin–orbit coupling a gap in r²SCAN+rVV10 is usually too narrow, so it needn't be nearer the real one than the gap without."], "values": {"mean_charges_e": {"Ag": 0.09, "Ba": 1.51, "Te": -0.8, "Cl": -0.8}, "mean_basin_volumes_Å3": {"Ag": 22.3, "Ba": 26.2, "Te": 38.1, "Cl": 27.7}}, "structure": {"origin_choice": 2, "cell": {"a": 4.784, "c": 9.999}, "sites": [["Ag", "2a", 0.75, 0.25, 0], ["Ba", "2c", 0.25, 0.25, 0.3074], ["Te", "2c", 0.25, 0.25, 0.8342], ["Cl", "2b", 0.75, 0.25, 0.5]], "relaxed_in": "r²SCAN+rVV10", "starting_structure": "a calculated one, made by putting other elements into a structure from the Materials Project or the Crystallography Open Database and relaxing it with the learned potential PET-OMat"}, "ground_state": {"method": "r²SCAN+rVV10", "program": "our DFT code", "energy_above_hull_meV_per_atom": 2, "magnetic_order": "none"}, "run_times": {"this_property": ["Our DFT code, r²SCAN+rVV10 single point with Bader charges (8 atoms, 192 k-points): 15 s on 4 vCPUs (Intel Xeon)."]}}